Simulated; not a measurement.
{"formula": "Sc3Nb2WC6", "space_group": "C2/m", "property": "orbital make-up of the electronic states", "method": {"name": "r²SCAN, with Löwdin's projections of the states", "program": "our DFT code", "known_error": "In our tests on 61 crystals, our DFT code and VASP agreed within 0.05 eV on a centre and 1 point on a share nine times in ten, but another choice of orbitals often changes a share by 10 to 60% of itself, and typically moves a centre by 0.1 eV, or by 0.3 for an early metal's d and 0.7 for a metal's p."}, "notes": ["Our DFT code projects the states on free atoms' orbitals, made orthogonal by Löwdin's method, and our own script averages over energy, so counts and shares are approximate.", "A shell's centre is the mean energy of the middle 80% of its filled states, over all its element's atoms, and its marks are the means around their 10% and 90% points. Its count includes its share of the bonds, so a formally empty shell has one too.", "Energies are from the Fermi level, and states are counted down to −17 eV. A shell may have gaps between its marks, so its centre is a mean and needn't be a level. Weight in a distant band can pull a mark far out, and the centre too.", "Densities of states are of both spins, and are converged to about 5%, except beside narrow peaks and in dips. Those at the Fermi level are averaged over about 0.1 eV, so beside a steep edge they take in its tail.", "The rest of the states lies in shells that aren't named, such as most elements' outer s, or in no orbital, as between the atoms. Most metals' empty p shells aren't projected on, so their neighbours' counts and shares take in part of that weight.", "The d shell of Sc is wide enough to take in part of the neighbours' states, so its weight in the filled states and at the Fermi level can be too high.", "These states are calculated without spin–orbit coupling, which would split W 5d."], "structure": {"cell": {"a": 5.497, "b": 9.522, "c": 5.592, "beta": 109.12}, "sites": [["Sc", "2a", 0, 0, 0], ["Sc", "4g", 0, 0.3328, 0], ["Nb", "4h", 0, 0.1664, 0.5], ["W", "2d", 0, 0.5, 0.5], ["C", "4i", 0.2498, 0, 0.7336], ["C", "8j", 0.2419, 0.336, 0.7335]], "relaxed_in": "r²SCAN", "starting_structure": "a calculated one from the Alexandria database"}, "values": {"filled_shells": {"Sc 3d": {"electrons_per_atom": 1.8, "centre_eV": null, "lower_mark_eV": null, "upper_mark_eV": -1.2}, "Nb 4d": {"electrons_per_atom": 3.8, "centre_eV": null, "lower_mark_eV": null, "upper_mark_eV": -1.7}, "W 5d": {"electrons_per_atom": 4.4, "centre_eV": null, "lower_mark_eV": null, "upper_mark_eV": -2.0}, "C 2p": {"electrons_per_atom": 3.3, "centre_eV": -3.32, "lower_mark_eV": -5.3, "upper_mark_eV": -1.3}}, "states_at_the_fermi_level_per_eV_per_atom": 0.2, "mean_states_per_eV_per_atom_in_ranges_from_the_fermi_level": {"−1.5 to 0 eV": 0.23, "−0.3 to 0 eV": 0.17, "0 to 0.3 eV": 0.25, "0 to 1.5 eV": 0.31}, "shares_at_the_fermi_level_percent": {"C 2p": 39, "Nb 4d": 23, "Sc 3d": 18, "W 5d": 15, "the rest": 4}, "states_at_the_fermi_level_per_eV_per_atom_of_its_element": {"Sc 3d": 0.14, "Nb 4d": 0.28, "W 5d": 0.37, "C 2p": 0.16}}, "ground_state": {"method": "r²SCAN", "program": "our DFT code", "energy_above_hull_meV_per_atom": 0, "magnetic_order": "none"}, "notes_on_the_results": {"notes": ["Part of Sc 3d lies far down, among the s bands, which pull its lower mark down to −9.3 eV, and can pull its centre too, which comes out at −3.29 eV, so neither is given as a value.", "Part of Nb 4d lies far down, among the s bands, which pull its lower mark down to −10.3 eV, and can pull its centre too, which comes out at −4.35 eV, so neither is given as a value.", "Part of W 5d lies far down, among the s bands, which pull its lower mark down to −10.0 eV, and can pull its centre too, which comes out at −4.62 eV, so neither is given as a value.", "Within 1.5 eV of the Fermi level the density of states, per eV and atom and averaged over about 0.1 eV, is highest (0.49) at the lower end of that range. Within 1.5 eV of the Fermi level it is lowest (0.13) at −0.60 eV."]}, "run_times": {"this_property": ["Our DFT code, r²SCAN single point with density of states (12 atoms, 448 k-points, 2,925-point k-mesh for the density of states): 49 s on 16 vCPUs (AMD EPYC)."]}}